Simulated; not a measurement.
{"formula": "Sc4AuC2Bi", "space_group": "P-6m2", "property": "plasma frequency and Fermi velocity", "method": {"name": "r²SCAN", "program": "The DFT code and BoltzTraP2 26.3.1", "known_error": "In our tests on 28 metals, its plasma frequencies missed the measured ones by 13% in the median and were mostly too high, most of all in the magnets Fe and FeSn, at 1.7 and 2.6 times the measured."}, "notes": ["BoltzTraP2 interpolated the bands from 300 irreducible k-points. The sums over the Fermi surface are at 300 K, without spin–orbit coupling. The plasma frequency is Drude's, unscreened. All electrons are taken to have one mean free path λ, which isn't calculated. Correlations that make electrons heavier are left out.", "These are the figures of the magnetic order that is given, and can change much with that order."], "caution": "The crystal's structure or ground state is in some doubt; see the notes after the results.", "values": {"plasma_frequency_eV": 3.83, "rms_fermi_velocity_1e5_m_per_s": 5.08, "resistivity_times_mean_free_path_1e-16_ohm_m2": 20.6, "lowest_plasma_frequency_eV": 1.01, "highest_plasma_frequency_eV": 4.64, "resistivity_times_mean_free_path_along_best_axis_1e-16_ohm_m2": 14.3, "resistivity_times_mean_free_path_along_worst_axis_1e-16_ohm_m2": 163, "spin_polarisation_of_current_percent": 5}, "structure": {"cell": {"a": 3.43, "c": 13.98}, "sites": [["Sc", "2g", 0, 0, 0.3197], ["Sc", "2h", "1/3", "2/3", 0.1494], ["Au", "1a", 0, 0, 0], ["C", "2i", "2/3", "1/3", 0.2388], ["Bi", "1d", "1/3", "2/3", 0.5]], "relaxed_in": "r²SCAN", "starting_structure": "a calculated one from the Open Quantum Materials Database"}, "ground_state": {"method": "r²SCAN", "program": "dft", "energy_above_hull_meV_per_atom": 15, "magnetic_order": "ferromagnetic", "kind_of_order_is_decided_in_this_method": false}, "notes_on_the_results": {"notes": ["The plasma frequency is 4.64 eV in the ab plane and 1.01 along c, with a root mean square of 3.83.", "The resistivity times λ is 14.3 × 10⁻¹⁶ Ω m² in the ab plane and 163 along c, with a harmonic mean of 20.6.", "The mean plasma frequency is 2.77 eV for the majority spin and 2.64 eV for the minority spin, which add in squares. In these sums the two spins have 0.21 and 0.18 states per eV and atom, with root-mean-square velocities of 4.99 and 5.19 × 10⁵ m/s. With one relaxation time, the current's spin polarisation is 5%, in favour of the majority spin.", "The remaining notes are on the crystal's structure and ground state.", "The magnetic order is undecided, since a rougher run with opposed spins, which are slight within the atomic spheres, ended near or below parallel spins and wasn't followed up. DFT often gives a metal weak moments that the real one lacks, so this one's may not be real."]}, "run_times": {"this_property": ["r²SCAN single point with band energies, 5 runs (8 atoms, 784 k-points, spin-polarised): from 19 s (bands at 72 k-points) to 33 s (bands at 320 k-points) on 16 vCPUs (AMD EPYC), summing to 2.1 min.", "BoltzTraP2, band interpolation and Boltzmann transport, 3 runs (8 atoms, 9 bands): from 17 s (72 irreducible k-points) to 21 s (300 irreducible k-points) on 4 vCPUs (AMD EPYC), summing to 56 s.", "Together these used 37 vCPU-minutes."]}}